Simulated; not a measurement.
{"formula": "PbHfO3", "space_group": "Pbam", "property": "the electronic and static permittivities, Born charges and optical vibrations at Γ", "method": {"name": "the dielectric response, starting from the crystal as relaxed in PBE", "program": "our DFT code", "run_in": "PBE", "as_run": ["Our DFT code calculated the response to a field and the vibrations at Γ by perturbation theory in PBE, for the relaxed crystal."], "by_quantity": ["birefringence: PBE, of the electrons alone, at long wavelengths; in size", "refractive index: PBE, of the electrons alone, at long wavelengths"], "in_general": "Perturbation theory gives the electronic permittivity and, except in most magnets, the Born charges. Where it can't take the ground state's functional, another stands in. Harmonic vibrations give the ions' part. Against measurements, r²SCAN's electronic permittivity was typically 5% off (HSE06's 2%), at worst 31% high or 66% low, and the top frequency 3%. Across 120 crystals, r²SCAN's static permittivity was typically 4% off below 20, and 21% above. Our DFT code gives the electrons' response and force constants. A repeat uses VASP. Our own scripts take slopes where runs give only forces or Berry phases, impose symmetry and sum rules, find the modes, and apply Gonze and Lee's formulas."}, "notes": ["Our DFT code calculated the response to a field and the vibrations at Γ by perturbation theory in PBE, for the relaxed crystal."], "structure": {"cell": {"a": 5.926, "b": 11.818, "c": 8.26}, "sites": [["Pb", "4g", 0.2054, 0.1305, 0], ["Pb", "4h", 0.1991, 0.1251, 0.5], ["Hf", "8i", 0.2409, 0.3763, 0.2503], ["O", "4e", 0, 0, 0.2915], ["O", "4f", 0, 0.5, 0.2693], ["O", "4g", 0.2082, 0.9018, 0], ["O", "4h", 0.2293, 0.8462, 0.5], ["O", "8i", 0.0261, 0.2405, 0.2219]], "relaxed_in": "PBE", "starting_structure": "a measured one from the Crystallography Open Database"}, "values": {"electronic_permittivity": 6.0, "static_permittivity": 105.6, "refractive_index": 2.45, "birefringence": 0.052, "lowest_optical_vibration_at_Γ_in_cm⁻¹": 22, "highest_vibration_at_Γ_without_the_longitudinal_shift_in_cm⁻¹": 766, "highest_vibration_at_Γ_with_the_longitudinal_shift_in_cm⁻¹": 766}, "notes_on_the_results": {"notes": ["Electronic permittivity ε∞, with the ions held: 5.87 along a, 6.13 along b and 6.02 along c, with a mean of 6.00. Well below the gap and above the vibrations, the mean gives a refractive index of 2.450, and the birefringence is 0.052.", "Born charges in e, as means over directions, with their range over an element's sites: Pb +3.44 to +3.53, Hf +5.66, O −3.10 to −3.04.", "Static permittivity, with the ions free and the cell held: 52.5 along a, 151 along b and 113 along c, with a mean of 106. Of the 99.6 that the ions add to the mean, 26.7 comes from the vibration at 54 cm⁻¹ (kinetic energy 47% Pb, 31% O and 23% Hf) and 24.5 from that at 42 cm⁻¹ (75% Pb and 16% O). The lowest vibration that adds 0.1 or more is at 33 cm⁻¹ (66% Pb and 33% O), and adds 0.29. The polar vibrations' mean frequency, weighted by what each adds and taken over inverse squares, is 58 cm⁻¹.", "Optical vibrations at Γ, without the longitudinal shift, run from 22 to 766 cm⁻¹, and number 117. The lowest one's kinetic energy is 80% Pb and 15% O, and the highest one's 100% O. With the field that a long polar wave brings, the polar vibrations reach 743 cm⁻¹ at most, so the highest frequency is still the 766 of one that isn't polar."]}, "run_times": {"this_calculation": ["Our DFT code, PBE DFPT Γ-point phonons, permittivity and Born charges with their ground state (40 atoms, 36 k-points, 192-point k-mesh for the field's response in a reduced basis): 98 min on 16 vCPUs (Intel Xeon)."]}}